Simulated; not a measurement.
{"formula": "Li2BaSi", "space_group": "Pmmn", "property": "plasma frequency and Fermi velocity", "method": {"name": "r²SCAN", "program": "The DFT code and BoltzTraP2 26.3.1", "known_error": "In our tests on 28 metals, its plasma frequencies missed the measured ones by 13% in the median and were mostly too high, most of all in the magnets Fe and FeSn, at 1.7 and 2.6 times the measured."}, "notes": ["BoltzTraP2 interpolated the bands from 462 irreducible k-points. The sums over the Fermi surface are at 300 K, without spin–orbit coupling. The plasma frequency is Drude's, unscreened. All electrons are taken to have one mean free path λ, which isn't calculated. Correlations that make electrons heavier are left out."], "caution": "Some of these results are doubtful; see the notes after them.", "values": {"plasma_frequency_eV": 0.79, "rms_fermi_velocity_1e5_m_per_s": 2.63, "resistivity_times_mean_free_path_1e-16_ohm_m2": 216, "lowest_plasma_frequency_eV": 0.63, "highest_plasma_frequency_eV": 0.97, "resistivity_times_mean_free_path_along_best_axis_1e-16_ohm_m2": 149, "resistivity_times_mean_free_path_along_worst_axis_1e-16_ohm_m2": 298}, "structure": {"origin_choice": 2, "cell": {"a": 4.665, "b": 6.731, "c": 6.305}, "sites": [["Li", "4e", 0.25, 0.0501, 0.0887], ["Ba", "2a", 0.25, 0.25, 0.5956], ["Si", "2b", 0.25, 0.75, 0.8085]], "relaxed_in": "r²SCAN", "starting_structure": "a measured one from the Crystallography Open Database"}, "ground_state": {"method": "r²SCAN", "program": "dft", "energy_above_hull_meV_per_atom": 0, "magnetic_order": "none"}, "notes_on_the_results": {"notes": ["The plasma frequency is 0.97 eV along a, 0.73 along c and 0.63 along b, with a root mean square of 0.79.", "The resistivity times λ is 149 × 10⁻¹⁶ Ω m² along a, 262 along c and 298 along b, with a harmonic mean of 216.", "In this method it has few carriers, whose number rests on a slight overlap of the bands, so these figures are only rough.", "The remaining notes are on the crystal's structure and ground state.", "The ground state's bands, in r²SCAN, touch or overlap only slightly, and that functional can close a real gap."]}, "run_times": {"this_property": ["r²SCAN single point with band energies (8 atoms, 240 k-points, bands at 72 k-points): 7 s on 4 vCPUs (AMD EPYC).", "r²SCAN single point with band energies, 4 runs (8 atoms, 240 k-points): from 6 s to 9 s (both of those: bands at 320 k-points) on 16 vCPUs (AMD EPYC), summing to 30 s.", "BoltzTraP2, band interpolation and Boltzmann transport, 3 runs (8 atoms, 4 bands): from 2 s (72 irreducible k-points) to 3 s (462 irreducible k-points) on 4 vCPUs (Intel Xeon), summing to 7 s.", "Together these used 8.9 vCPU-minutes."]}}